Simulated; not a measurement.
{"formula": "Ag8Au2Zn", "space_group": "C2/m", "property": "orbital make-up of the electronic states", "method": {"name": "r²SCAN, with Löwdin's projections of the states", "program": "our DFT code", "known_error": "In our tests on 61 crystals, our DFT code and VASP agreed within 0.05 eV on a centre and 1 point on a share nine times in ten, but another choice of orbitals often changes a share by 10 to 60% of itself, and typically moves a centre by 0.1 eV, or by 0.3 for an early metal's d and 0.7 for a metal's p."}, "notes": ["Our DFT code projects the states on free atoms' orbitals, made orthogonal by Löwdin's method, and our own script averages over energy, so counts and shares are approximate.", "A shell's centre is the mean energy of the middle 80% of its filled states, over all its element's atoms, and its marks are the means around their 10% and 90% points. Its count includes its share of the bonds, so a formally empty shell has one too.", "In our tests against measurement (in arXiv:1505.05245 and arXiv:2007.11150), r²SCAN put the d states of Zn and Cd 1.6 to 3.2 eV too high.", "Energies are from the Fermi level, and states are counted down to −12 eV, or −17 for Zn 3d. A shell may have gaps between its marks, so its centre is a mean and needn't be a level. Weight in a distant band can pull a mark far out, and the centre too.", "Densities of states are of both spins, and are converged to about 5%, except beside narrow peaks and in dips. Those at the Fermi level are averaged over about 0.1 eV, so beside a steep edge they take in its tail.", "These states are calculated without spin–orbit coupling, which would split Au 5d."], "caution": "Some of these results are doubtful; see the notes after them.", "structure": {"cell": {"a": 14.7, "b": 4.102, "c": 6.432, "beta": 104.97}, "sites": [["Ag", "4i", 0.0893, 0, 0.4479], ["Ag", "4i", 0.1798, 0, 0.9099], ["Ag", "4i", 0.3657, 0, 0.8218], ["Ag", "4i", 0.4552, 0, 0.2685], ["Au", "4i", 0.2741, 0, 0.3631], ["Zn", "2a", 0, 0, 0]], "relaxed_in": "r²SCAN", "starting_structure": "a calculated one from the Alexandria database"}, "values": {"filled_shells": {"Ag 4d": {"electrons_per_atom": 9.9, "centre_eV": -4.82, "lower_mark_eV": -6.2, "upper_mark_eV": -3.3}, "Au 5d": {"electrons_per_atom": 9.8, "centre_eV": -4.32, "lower_mark_eV": -6.2, "upper_mark_eV": -2.8}, "Zn 3d": {"electrons_per_atom": 10.0, "centre_eV": -7.68, "lower_mark_eV": -7.7, "upper_mark_eV": -7.1}}, "states_at_the_fermi_level_per_eV_per_atom": 0.25, "mean_states_per_eV_per_atom_in_ranges_from_the_fermi_level": {"−1.5 to 0 eV": 0.25, "−0.3 to 0 eV": 0.27, "0 to 0.3 eV": 0.24, "0 to 1.5 eV": 0.25}, "shares_at_the_fermi_level_percent": {"Ag 4d": 11, "Au 5d": 5, "the rest": 84}, "states_at_the_fermi_level_per_eV_per_atom_of_its_element": {"Ag 4d": 0.039, "Au 5d": 0.064, "Zn 3d": 0.004}}, "ground_state": {"method": "r²SCAN", "program": "our DFT code", "energy_above_hull_meV_per_atom": 31, "magnetic_order": "none"}, "notes_on_the_results": {"notes": ["Within 1.5 eV of the Fermi level the density of states, per eV and atom and averaged over about 0.1 eV, is highest (0.28) at −0.30 eV. Within 1.5 eV of the Fermi level it is lowest (0.23) at the lower end of that range.", "The rest of the states lies in shells that aren't named, such as most elements' outer s, or in no orbital, as between the atoms. At the Fermi level it is so large that the named shells are a poor description. Most metals' empty p shells aren't projected on, so their neighbours' counts and shares take in part of that weight."]}, "run_times": {"this_property": ["Our DFT code, r²SCAN single point with density of states (11 atoms, 486 k-points, 3,179-point k-mesh for the density of states): 79 s on 16 vCPUs (AMD EPYC)."]}}